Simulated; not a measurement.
{"formula": "Tl3UNp2S6", "space_group": "C2/m", "property": "refractive index and optical absorption", "method": {"name": "r²SCAN+rVV10 by independent particles, moved to HSE06's gap, without excitons, local fields, phonons or spin–orbit coupling", "program": "dft", "known_error": "We have no test on magnets, and in our tests on 54 other crystals with direct gaps over 1.2 eV, it missed the refractive index measured below the gap by 3% on average."}, "notes": ["Spin–orbit coupling, which is left out, splits a partly filled f shell, and may change the gap and this spectrum markedly.", "The onsets share the error of HSE06's gap. We have no test on such magnets, and in our tests on four magnetic dioxides of actinides HSE06 missed the measured gap by 0.3 eV on average.", "Coordinates of k are in the reciprocal axes of the conventional cell.", "The remaining notes are on the crystal's structure and ground state.", "A partly filled 5f shell has several states in r²SCAN, and a calculation can end in one that is up to 0.1 eV per atom above the lowest, with another gap and another ranking of the magnetic orders.", "The ground state's moments on uranium and neptunium are the spins alone, without the orbital moments that spin–orbit coupling brings. The real moments on uranium and neptunium, and their order, may be quite different, or they may vanish.", "r²SCAN puts the filled 5f levels of uranium and neptunium too high and the empty ones too low, so the real gap may be much wider than r²SCAN's.", "r²SCAN+rVV10 can choose the wrong magnetic order, or give one to a crystal that really has none."], "caution": "The crystal's structure or ground state is in some doubt; see the notes after the results.", "structure": {"cell": {"a": 7.111, "b": 12.303, "c": 7.796, "beta": 107.62}, "sites": [["Tl", "2a", 0, 0, 0], ["Tl", "4g", 0, 0.3331, 0], ["U", "2d", 0, 0.5, 0.5], ["Np", "4h", 0, 0.1669, 0.5], ["S", "4i", 0.2366, 0, 0.7035], ["S", "8j", 0.2334, 0.3341, 0.7036]], "relaxed_in": "r²SCAN+rVV10", "starting_structure": "a calculated one from the Alexandria database"}, "values": {"refractive_index_at_long_wavelengths": 3.13, "electronic_permittivity": 9.82, "refractive_index_at_589_nm": 2.71, "refractive_index_at_589_nm_by_polarisation": {"at 3° from b": 2.33, "at 33° from a": 2.82, "at 15° from c": 3.07}, "birefringence_at_long_wavelengths": 0.655, "birefringence_at_589_nm": 0.739, "abbe_number": null, "onset_of_direct_absorption_at_1_per_μm_eV": 1.14, "onset_above_band_gap_eV": 0.06, "onset_of_direct_absorption_at_10_per_μm_eV": 1.18, "direct_absorption_at_589_nm_per_μm": 19, "efficiency_of_an_ideal_solar_cell_0.5_μm_thick_by_direct_absorption_percent": 31.1}, "ground_state": {"method": "r²SCAN+rVV10", "program": "dft", "energy_above_hull_meV_per_atom": 41, "magnetic_order": "ferromagnetic", "kind_of_order_is_decided_in_this_method": false}, "notes_on_the_results": {"notes": ["Every transition is moved up by 0.66 eV, which makes the least direct gap 1.14 eV, as in HSE06. The band gap in HSE06 is 1.08 eV, and without phonons nothing is absorbed between the two.", "The transition across r²SCAN+rVV10's least direct gap, at the zone-boundary point k = (0, 1, 0), is weak: its Kane energy 2|p|²/m is 0.54 eV, as a mean over polarisations. No transition at that point up to 3.0 eV higher has a mean Kane energy of 1 eV. But absorption is strong just above that gap, so the transition across the least direct gap doesn't describe the edge.", "Some polarisation reaches 1 per μm at 1.14 eV, and at 1.31 eV all of them do, a spread of 0.17 eV. The first polarisation lies along a and the last perpendicular to the ab plane, 87° apart.", "Up to 8 eV, the mean ε₂, smoothed by 0.1 eV, has peaks of 8.9 at 1.3 eV and 12 at 5.1 eV.", "Light of 589 nm lies above the direct gap, so the index there is the real part of a complex one, which we haven't tested and which can change fast with the wavelength. The mean index doesn't rise from 656 nm to 486, where it is 2.75 and 2.27, so it has no Abbe number.", "Sunlight (AM1.5G) offers 44.6 mA/cm² above the band gap of 1.08 eV, of which a film 500 nm thick on a mirror, with no reflection at its front, absorbs 42.9 by direct transitions. With only the radiative loss of a perfect absorber with that gap, a film's efficiency would be 31.1%. That is as uncertain as the absorption near the edge.", "The shift exceeds the gap that it corrects, so the strength of the absorption near the edge is uncertain. Where that absorption is strong, the index is uncertain too, even at long wavelengths. In a magnet one shift for all transitions is crude, and those within an ion's own shell, which colour many such crystals, are missing. Its magnetic order, with its orbitals, has less symmetry than the given structure, and so adds to any difference between polarisations. Domains, or warmth, would average that part out. With Tl, uranium and Np, spin–orbit coupling could lower the edge by anything from almost nothing to about 1.2 eV, and no value from this spectrum is corrected for that. If p, d or f levels of Tl, uranium and Np form a band edge, spin–orbit coupling mixes them, which can brighten a weak or forbidden transition, though not one that parity forbids, and can shrink the spread between polarisations. r²SCAN+rVV10 misplaces the f levels of uranium and Np, so the transitions from or to them are unreliable.", "The remaining notes are on the crystal's structure and ground state.", "The magnetic order is undecided, since an order that lay near or below parallel spins in rougher runs has no final run on this structure.", "A distortion to a lower symmetry shifts atoms by up to 0.02 Å, which is averaged out in the structure that is given."]}, "run_times": {"this_property": ["HSE06 single point with band energies, 2 runs (12 atoms, 3×3×3 k-mesh, bands at 10 k-points, spin-polarised): 16 to 36 min each on 16 vCPUs (Intel Xeon).", "PBEsol+U single point, 2 runs (12 atoms, 8 k-points, spin-polarised): 23 s to 3.4 min each on 4 vCPUs (Intel Xeon).", "PBEsol+U search for the lowest filling of the orbitals (12 atoms, 8 k-points, spin-polarised, light settings): 3.6 min on 4 vCPUs (Intel Xeon).", "r²SCAN+rVV10 single point with independent-particle optics, with its SCF unconverged, 2 runs (12 atoms, 150 k-points, 95 empty bands, spin-polarised): 4.0 to 18 min each on 16 vCPUs.", "r²SCAN+rVV10 single point with independent-particle optics (12 atoms, 150 k-points, 95 empty bands, k·p interpolation between the k-points, spin-polarised): 27 min on 32 vCPUs (Intel Xeon).", "r²SCAN+rVV10 single point with independent-particle optics (12 atoms, 150 k-points, 1 k-point for the optics, 52 empty bands, spin-polarised): 25 min on 16 vCPUs (AMD EPYC).", "Together these used 41 vCPU-hours."]}}